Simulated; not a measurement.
{"formula": "Hf2Co2Ir2ZnIn", "space_group": "P-4m2", "property": "relaxed structure and formation energy", "method": {"name": "r²SCAN", "program": "dft", "known_error": "On magnetic metals in our tests, it missed measured formation enthalpies by 0.08 eV per atom and volumes by 2% on average. Its competing phases and elements may have used any of our builds. Put on one zero, their energies agreed within 0.13 meV per atom in nine of ten, but about one magnetic run in fifty ended in another state."}, "notes": ["A learned potential took the relaxation's first steps, and DFT finished it. No distortion of lower symmetry was looked for, except any that an order of spins or orbitals brings, so the crystal may be unstable against one.", "The values with spin–orbit coupling rest on a further run, with no atom moved and the spins started along c. All the others leave it out.", "The hull is built from a list of measured and predicted phases of these elements, in the same method. Most of those were relaxed by a learned potential and then loosely by DFT, which in a few left the potential's cell as it was.", "In our tests the cohesive energies of 22 transition metals missed by 0.4 eV per atom on average, and a compound carries its elements' errors in proportion.", "The states at the Fermi level are averaged over about 0.1 eV.", "A label such as Hf1 counts that element's sites, in the structure's order.", "Our list of phases has no other structure of this formula, so none was compared.", "r²SCAN puts the magnetic metals Cr, Fe and Co too low in energy beside many of their compounds, so one that has been made can seem unstable, most of all where that element is among its competing phases. In our tests, the formation energies of CoSb, Co₂P, Zr₂Co, HfCo₂, FeGe, FeSi and Cr₃Si lay about 0.1 to 0.2 eV per atom above measured ones, but those of Pt's alloys with Cr or Fe (CrPt₃, FePt, FePt₃ and Fe₃Pt) lay about as far below.", "r²SCAN can give a metal moments that are too large, or that the real one lacks, and can choose the wrong order."], "structure": {"cell": {"a": 4.437, "c": 6.301}, "sites": [["Hf", "1a", 0, 0, 0], ["Hf", "1c", 0.5, 0.5, 0.5], ["Co", "2g", 0, 0.5, 0.2409], ["Ir", "2g", 0, 0.5, 0.7568], ["Zn", "1b", 0.5, 0.5, 0], ["In", "1d", 0, 0, 0.5]], "relaxed_in": "r²SCAN", "before_relaxation": {"source": "a calculated one from the Open Quantum Materials Database", "space_group": "P-4m2", "cell": {"a": 4.428, "c": 6.343}, "sites": [["Hf", "1a", 0, 0, 0], ["Hf", "1c", 0.5, 0.5, 0.5], ["Co", "2g", 0, 0.5, 0.24], ["Ir", "2g", 0, 0.5, 0.7572], ["Zn", "1b", 0.5, 0.5, 0], ["In", "1d", 0, 0, 0.5]]}}, "values": {"formation_energy_eV_per_atom": -0.547, "energy_above_hull_meV_per_atom": 38, "cohesive_energy_eV_per_atom": 5.58, "band_gap_eV": 0.0, "states_at_fermi_level_per_eV_per_atom": 0.26, "unenhanced_sommerfeld_coefficient_mJ_per_K2_per_mol_of_atoms": 0.61, "density_g_per_cm3": 13.92, "volume_Å3_per_atom": 15.51, "magnetic_order": "antiferromagnetic", "kind_of_order_is_decided_in_this_method": true, "net_moment_μB_per_formula_unit": 0.0, "formation_energy_with_spin_orbit_eV_per_atom": -0.546, "band_gap_with_spin_orbit_eV": 0.0, "states_at_fermi_level_with_spin_orbit_per_eV_per_atom": 0.28, "dimensions_of_bonding": 3, "is_polar": false, "nearest_neighbours_Å": {"Co–Zn": 2.69, "Hf–Co": 2.69, "Hf–Ir": 2.7, "Ir–In": 2.75}, "neighbours": {"Hf1": "4 Co at 2.69 Å, 4 Ir at 2.70 Å, 4 Zn at 3.14 Å and 2 In at 3.15 Å", "Hf2": "4 Ir at 2.75 Å, 4 Co at 2.75 Å, 4 In at 3.14 Å and 2 Zn at 3.15 Å", "Co": "4 Hf (2 at 2.69 and 2 at 2.75 Å), 2 Zn at 2.69 Å, 2 In at 2.75 Å and 5 Ir (1 at 3.05 and 4 at 3.14 Å)", "Ir": "4 Hf (2 at 2.70 and 2 at 2.75 Å), 2 Zn at 2.70 Å, 2 In at 2.75 Å and 5 Co (1 at 3.05 and 4 at 3.14 Å)", "Zn": "4 Co at 2.69 Å, 4 Ir at 2.70 Å and 6 Hf (4 at 3.14 and 2 at 3.15 Å)", "In": "4 Ir at 2.75 Å, 4 Co at 2.75 Å and 6 Hf (4 at 3.14 and 2 at 3.15 Å)"}, "lowest_mixture_of_other_formulas": [{"formula": "HfIrZn", "space_group": "Cmcm", "share_of_atoms": 0.375, "formation_energy_eV_per_atom": -0.824, "structure_is_from": "OQMD"}, {"formula": "Hf2Ir3In2", "space_group": "R-3m", "share_of_atoms": 0.292, "formation_energy_eV_per_atom": -0.773, "structure_is_by_analogy": true}, {"formula": "Co2HfIn", "space_group": "Fm-3m", "share_of_atoms": 0.167, "formation_energy_eV_per_atom": -0.302, "structure_is_from": "the Materials Project"}, {"formula": "Co", "share_of_atoms": 0.167}], "energy_above_that_mixture_meV_per_atom": 38}, "notes_on_the_results": {"notes": ["The formation energy is relative to hcp Hf, ferromagnetic fcc Co (lower in r²SCAN than its usual form), fcc Ir, hcp Zn and tetragonal In.", "Its electrons could fill whole bands, but these overlap the next by at least 1.62 eV."]}, "run_times": {"relaxation_and_ground_state": ["The learned potential PET-OMat, first guess at the structure, which DFT may not use (8 atoms): 8 s on 4 vCPUs (AMD EPYC).", "r²SCAN single point, 8 runs (8 atoms): from 22 s (72 k-points, spin-polarised) to 94 s (720 k-points, spin-polarised) on 4 vCPUs (Intel Xeon), summing to 6.0 min.", "r²SCAN single point, 9 runs (spin-polarised): from 13 s (16 atoms, 196 k-points, light settings) to 1.8 min (32 atoms, 128 k-points, light settings) on 16 vCPUs, summing to 5.8 min.", "r²SCAN relaxation, 4 runs (spin-polarised): from 14 s (8 atoms, 294 k-points, 5 steps) to 91 s (8 atoms, 720 k-points, 4 steps) on 16 vCPUs, summing to 3.4 min.", "r²SCAN single point with band energies (16 atoms, 360 k-points, bands at 184 k-points, spin-polarised): 80 s on 16 vCPUs (AMD EPYC).", "r²SCAN single point with density of states (16 atoms, 5×5×5 k-mesh, 10×10×10 k-mesh for the density of states, spin-polarised): 2.1 min on 16 vCPUs (Intel Xeon).", "r²SCAN+SOC single point with density of states (16 atoms, 5×5×5 k-mesh, 10×10×10 k-mesh for the density of states): 3.7 min on 16 vCPUs (AMD EPYC).", "Together these used 4.7 vCPU-hours."]}}